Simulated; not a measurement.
{"formula": "NiFe2(PO4)2", "space_group": "P2_1", "property": "relaxed structure and formation energy", "method": {"name": "r²SCAN+U (U = 2.4 eV on Ni and 2.5 eV on Fe)", "program": "dft", "known_error": "On oxides and halides with a U in our tests, it missed measured formation enthalpies by 0.03 eV per atom and volumes by 1% on average. Its competing phases and elements may have used any of our builds. Put on one zero, their energies agreed within 0.13 meV per atom in nine of ten, but about one magnetic run in fifty ended in another state."}, "notes": ["A learned potential took the relaxation's first steps, and DFT finished it. No distortion of lower symmetry was looked for, except any that an order of spins or orbitals brings, so the crystal may be unstable against one.", "The hull is built from a list of measured and predicted phases of these elements, in the same method. Most of those were relaxed by a learned potential and then loosely by DFT, which in a few left the potential's cell as it was.", "The energies of the metals with a U, and of O₂, F₂ and Cl₂, each have a shift that is fitted to measured formation enthalpies.", "A label such as Fe1 counts that element's sites, in the structure's order.", "The formation energy is relative to Ni's fitted energy, Fe's fitted energy, black P (measured enthalpies usually start from red P or else from white P, which lies higher) and O₂'s fitted energy.", "In our tests on oxides, the gap in r²SCAN with a U missed measured ones by 0.5 eV on average, and was about as often too wide as too narrow.", "r²SCAN+U can choose the wrong magnetic order, or give one to a crystal that really has none."], "caution": "Some of these results are doubtful; see the notes after them.", "values": {"formation_energy_eV_per_atom": -2.095, "energy_above_hull_meV_per_atom": 15, "band_gap_eV": 2.62, "gap_is_direct": true, "least_direct_gap_eV": 2.62, "density_g_per_cm3": 4.07, "volume_Å3_per_atom": 11.31, "magnetic_order": "antiferromagnetic", "kind_of_order_is_decided_in_this_method": true, "net_moment_μB_per_formula_unit": 0.0, "dimensions_of_bonding": 3, "is_polar": true, "nearest_neighbours_Å": {"P–O": 1.53, "Ni–O": 2.02, "Fe–O": 2.03}, "neighbours": {"Ni": "6 O at 2.02 to 2.21 Å [NiO₆ octahedron, angles 68 to 118°]", "Fe1 and Fe2": "6 O at 2.03 to 2.38 Å", "P1 and P2": "4 O at 1.53 to 1.59 Å", "O1": "1 P at 1.53 Å and 2 Ni at 2.02 and 2.12 Å", "O2, O3 and O6": "1 P at 1.53 to 1.54 Å and 2 Fe at 2.03 to 2.19 Å", "O4 and O5": "1 P at 1.53 to 1.54 Å, 1 Ni at 2.05 to 2.10 Å and 1 Fe at 2.12 to 2.16 Å", "O7": "1 P at 1.59 Å, 2 Ni at 2.11 and 2.21 Å and 1 Fe at 2.18 Å", "O8": "1 P at 1.58 Å and 3 Fe (1 at 2.07, 1 at 2.19 and 1 at 2.38 Å)"}, "shortest_distances_of_other_pairs_Å": {"Ni–Fe": 3.21, "Fe–Fe": 3.36, "Ni–Ni": 3.77}, "lowest_mixture_of_other_formulas": [{"formula": "Fe3(PO4)2", "space_group": "P2_1/c", "share_of_atoms": 0.667, "formation_energy_eV_per_atom": -2.156, "structure_is_from": "the Materials Project"}, {"formula": "Ni3(PO4)2", "space_group": "P2_1/c", "share_of_atoms": 0.333, "formation_energy_eV_per_atom": -1.996, "structure_is_from": "the Materials Project"}], "energy_above_that_mixture_meV_per_atom": 8}, "structure": {"cell": {"a": 5.957, "b": 4.794, "c": 10.302, "beta": 91.1}, "sites": [["Ni", "2a", 0.2413, 0, 0.0258], ["Fe", "2a", 0.2364, 0.5227, 0.5301], ["Fe", "2a", 0.4958, 0.0068, 0.7542], ["P", "2a", 0.2495, 0.437, 0.8534], ["P", "2a", 0.2611, 0.074, 0.3445], ["O", "2a", 0.0536, 0.3186, 0.9308], ["O", "2a", 0.0676, 0.1867, 0.4259], ["O", "2a", 0.2504, 0.3258, 0.7134], ["O", "2a", 0.257, 0.1873, 0.2047], ["O", "2a", 0.2669, 0.7562, 0.8574], ["O", "2a", 0.2781, 0.7557, 0.3491], ["O", "2a", 0.4603, 0.2881, 0.9194], ["O", "2a", 0.4719, 0.2206, 0.4095]], "relaxed_in": "r²SCAN+U (U = 2.4 eV on Ni and 2.5 eV on Fe)", "before_relaxation": {"source": "a calculated one from the Materials Project", "space_group": "P2_1", "cell": {"a": 6.023, "b": 4.858, "c": 10.409, "beta": 90.68}, "sites": [["Ni", "2a", 0.2367, 0, 0.0272], ["Fe", "2a", 0.2371, 0.5286, 0.5306], ["Fe", "2a", 0.4996, 0.0105, 0.7528], ["P", "2a", 0.2566, 0.4393, 0.8531], ["P", "2a", 0.2594, 0.0799, 0.3461], ["O", "2a", 0.0621, 0.3228, 0.9326], ["O", "2a", 0.0673, 0.1934, 0.4279], ["O", "2a", 0.2523, 0.3297, 0.713], ["O", "2a", 0.2526, 0.1898, 0.206], ["O", "2a", 0.2729, 0.7568, 0.8584], ["O", "2a", 0.2776, 0.7636, 0.3524], ["O", "2a", 0.4678, 0.289, 0.9158], ["O", "2a", 0.47, 0.2286, 0.4092]]}}, "notes_on_the_results": {"notes": ["Through its 6 O, Ni shares edges with 1 Fe and 1 P, and corners with 4 Ni (Ni–O–Ni 131 to 132°), 2 Fe and 4 P. Through its 6 O, Fe1 shares edges with 1 Fe and 1 P, and corners with 6 Fe (Fe–O–Fe 116 to 129°) and 4 P. Through its 6 O, Fe2 shares edges with 1 Ni, 1 Fe and 2 P, and corners with 2 Ni, 2 Fe (Fe–O–Fe 116 to 120°) and 2 P. Through its 4 O, P1 shares edges with 1 Ni and 1 Fe, and corners with 3 Ni and 2 Fe. Through its 4 O, P2 shares edges with 2 Fe, and corners with 1 Ni and 4 Fe.", "The crystal lies 15 meV per atom above another structure of this formula, one from the Materials Project in space group P2_1/c. That structure has a formation energy of −2.110 eV per atom and 11.4 Å³ per atom, and is listed with 26 atoms in its primitive cell. On its own mesh of k-points, that structure's gap is 2.8 eV in r²SCAN+U (a full calculation may find another magnetic order, and a gap that differs by about 1 eV). The Materials Project or the COD lists a sample in that space group.", "Occupations of the d shells' natural orbitals, out of 1 for each spin, with U = 2.5 eV on Fe and 2.4 eV on Ni: Ni, majority 1.00 × 5 and minority 1.00 × 3, 0.12, 0.11; Fe1, majority 1.00 × 3, 0.99 × 2 and minority 0.99, 0.09, 0.08, 0.04, 0.03; Fe2, majority 1.00 × 3, 0.99 × 2 and minority 0.98, 0.11, 0.09, 0.03, 0.02.", "The electrons with a U may settle in several states, and this is the lowest that a search found in this cell.", "The band gap is direct, at the zone-boundary point k = (0.5, 0.5, 0). The valence bands are as high at the zone-boundary point k = (0, 0.5, 0), to within 0.01 eV. Here k is in the reciprocal axes of the conventional cell."]}, "run_times": {"relaxation_and_ground_state": ["The learned potential PET-OMat, first guess at the structure, which DFT may not use (26 atoms): 11 s on 4 vCPUs (AMD EPYC).", "r²SCAN+U single point, 48 runs (spin-polarised): from 9 s (52 atoms, 16 k-points, light settings) to 71 s (26 atoms, 128 k-points) on 16 vCPUs (AMD EPYC), summing to 16 min.", "r²SCAN+U single point, 5 runs (26 atoms, light settings): from 25 s (16 k-points, spin-polarised) to 39 s (32 k-points, spin-polarised) on 4 vCPUs (AMD EPYC), summing to 2.5 min.", "r²SCAN+U search for the lowest filling of the orbitals, 2 runs (26 atoms, 8 k-points, spin-polarised, light settings): 33 s to 3.7 min each on 4 vCPUs (AMD EPYC).", "r²SCAN+U relaxation (26 atoms, 36 k-points, spin-polarised, 6 steps): 20 s on 16 vCPUs (AMD EPYC).", "r²SCAN+U single point with band energies, 2 runs (26 atoms, 128 k-points, spin-polarised): 73 s (bands at 44 k-points) and 1.9 min (bands at 139 k-points) on 16 vCPUs (AMD EPYC).", "Together these used 5.8 vCPU-hours."]}}